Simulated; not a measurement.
{"formula": "HfS2", "space_group": "R-3m", "property": "orbital make-up of the electronic states", "method": {"name": "r²SCAN+rVV10, with Löwdin's projections of the states", "program": "our DFT code", "known_error": "In our tests on 61 crystals, our DFT code and VASP agreed within 0.05 eV on a centre and 1 point on a share nine times in ten, but another choice of orbitals often changes a share by 10 to 60% of itself, and typically moves a centre by 0.1 eV, or by 0.3 for an early metal's d and 0.7 for a metal's p."}, "notes": ["Our DFT code projects the states on free atoms' orbitals, made orthogonal by Löwdin's method, and our own script averages over energy, so counts and shares are approximate.", "A shell's centre is the mean energy of the middle 80% of its filled states, over all its element's atoms, and its marks are the means around their 10% and 90% points. Its count includes its share of the bonds, so a formally empty shell has one too.", "Energies are from the valence-band top, and states are counted down to −17 eV. A shell may have gaps between its marks, so its centre is a mean and needn't be a level. Weight in a distant band can pull a mark far out, and the centre too.", "The shares of the highest filled and the lowest empty state are means over any states that are degenerate with them. Those within 0.3 eV can differ, since a flatter band nearby can outweigh that state.", "The rest of the states lies in shells that aren't named, such as most elements' outer s, or in no orbital, as between the atoms. Most metals' empty p shells aren't projected on, so their neighbours' counts and shares take in part of that weight.", "These states are calculated without spin–orbit coupling, which would split Hf 5d.", "The remaining notes are on the crystal's structure and ground state.", "The gap in r²SCAN+rVV10 is typically 20 to 30% too narrow, by our tests."], "structure": {"cell": {"a": 3.632, "c": 35.655}, "sites": [["Hf", "6c", 0, 0, 0.0824], ["S", "6c", 0, 0, 0.2106], ["S", "6c", 0, 0, 0.3755]], "relaxed_in": "r²SCAN+rVV10", "starting_structure": "a calculated one from the Alexandria database"}, "values": {"filled_shells": {"Hf 5d": {"electrons_per_atom": 2.6, "centre_eV": null, "lower_mark_eV": null, "upper_mark_eV": -1.7}, "S 3p": {"electrons_per_atom": 4.6, "centre_eV": -2.46, "lower_mark_eV": -4.2, "upper_mark_eV": -0.9}}, "shares_within_0.3_eV_of_the_valence_band_top_percent": {"S 3p": 96, "Hf 5d": 2, "the rest": 2}, "shares_within_0.3_eV_of_the_conduction_band_bottom_percent": {"Hf 5d": 72, "S 3p": 19, "the rest": 9}, "shares_of_the_highest_filled_state_percent": {"S 3p": 98, "the rest": 2}, "shares_of_the_lowest_empty_state_percent": {"Hf 5d": 74, "S 3p": 18, "the rest": 8}}, "ground_state": {"method": "r²SCAN+rVV10", "program": "our DFT code", "energy_above_hull_meV_per_atom": 0, "magnetic_order": "none"}, "notes_on_the_results": {"notes": ["Part of Hf 5d lies far down, among the s bands, which pull its lower mark down to −11.7 eV, and can pull its centre too, which comes out at −3.88 eV, so neither is given as a value."]}, "run_times": {"this_property": ["Our DFT code, r²SCAN+rVV10 single point with density of states (6 atoms, 8×8×8 k-mesh, 18×18×18 k-mesh for the density of states): 18 s on 16 vCPUs (AMD EPYC)."]}}